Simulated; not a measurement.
{"material": "ZrO2 with In on 6.25% of the cation sites and compensating vacancies on 1.56% of the O sites, as a (111) film at +2% biaxial strain", "wanted": "its permittivity, stiffness and piezoelectric constants", "series": ["ZrO2 with 2 X on cation sites and 1 anion vacancy, in a cell of 32 formula units, as a (111) film at +2% strain: the element X changes", "Fluorite oxides with 2 In on cation sites and 1 anion vacancy, in a cell of 32 formula units, as a (111) film at +2% strain: the host changes", "ZrO2 with 2 In on cation sites and 1 anion vacancy, in a cell of 32 formula units, as a (111) film: the strain changes"], "method": "Plane-wave PAW DFT in our DFT code, at 0 K, in a neutral periodic cell of 32 formula units, Zr30In2O63, with a smooth cutoff centred at 570 eV (510 in HSE06). Structures were searched with the learned potential PET-MAD, and relaxed on the forces of r²SCAN+rVV10. The cations are in one fixed quasi-random arrangement. Vacancies and guest anions are on the lowest sites that a search of each stress-free phase found. The search for the tetragonal phase leans against forms in which Hf and Zr lose their eighth bond, so such a form can lie lower. The film is a bulk cell with no surfaces, whose plane is held at this strain from the same composition's stress-free polar phase (positive is tensile). It can stretch and shear out of that plane. The other phases are clamped to that plane, each in the lowest of the orientations that fit it best. One that wasn't found may last in an orientation that fits less well. Values in r²SCAN, PBEsol and LDA are each relaxed again in that functional, on its own lattice. Gaps are between the last filled and the first empty level on four k-points that include Γ, after a search for lower electronic states, and HSE06's are on the r²SCAN+rVV10 structures. Optical permittivities and Born charges are by perturbation theory, on k-points that our DFT code refines. The ions' harmonic response, the stiffness and the Berry phases are by finite differences on the k-point (¼, ¼, ¼).", "definitions": "Permittivities are relative and at fixed strain, stiffnesses are at fixed field, and piezoelectric constants are the proper ones. All are those of one domain, with no part from moving walls, hopping defects or a change of phase. Axes 1, 2 and 3 are x, y and z, which lie along or near each cell's a, b and c. In the polar phase a is the long axis, and c points along the polarisation as counted from the fluorite structure. The tetragonal phase has a cell like the fluorite's, and its fourfold axis is that of its largest shift, which is usually a. d33f is along the normal of the film, with the plane across it clamped. A mean is a third of the trace. Stiffnesses are the slopes of the stress in the strained state, and C13 is that of σ3. The effective polar frequency is that at which one vibration with all the Born charges' strength would give the ions' part of the permittivity. The shifts are means along axis 3, for a field or a strain along it, and linearity is tested only there. Coordinations are Hoppe's effective ones.", "known_errors": ["Mean errors of r²SCAN+rVV10 against measurements at room temperature, with marks that were set beforehand: monoclinic and polar fluorites' static permittivity, 17% on 4 values (mark 25%); bulk yttria-stabilised zirconia's static permittivity, 21% on 4 values (mark 20%) and 44% on 1 change with doping, which misses; doped tetragonal and cubic films' static permittivity, 41% on 6 values (mark 25%), which misses; yttria-stabilised zirconia's optical permittivity, 9% on 1 value (mark 10%).", "For HfO2 and its alloys alone, the sizes were off by these amounts: static permittivity −31 to +145% (8 values).", "For ZrO2 and its alloys alone, the sizes were off by these amounts: static permittivity −11 to +27% (6 values); optical permittivity +9% (1 value).", "Laboratories differ by up to about half on these permittivities. Stiffnesses, piezoelectric constants, strained films and uncompensated vacancies weren't checked against measurements.", "Against denser k-meshes, in one or two doped cells, the semilocal permittivities, stiffnesses and e33 moved by 0.2% at most, and the shears' e by under 2%, but the one k-point splits tetragonal HfO2's two equal principal values by up to 6%.", "In 16 polar cells VASP, along our DFT code's patterns of shifts, differed on average by 2.9% in the ions' part of ε33, 3.7% in e33 and 0.6% in C33.", "In 3 doped hafnias, the standard deviation between two or three quasi-random arrangements was 0 to 2% in the monoclinic phase's mean static permittivity, 1 to 5% in the polar one's, 18 to 39% in the tetragonal one's and 7 to 43% in e33.", "In 5 doped zirconias, the standard deviation between two or three quasi-random arrangements was 0 to 1% in the monoclinic phase's mean static permittivity, 1 to 10% in the polar one's, 2 to 7% in the tetragonal one's and 3 to 32% in e33."], "doubts": ["Some of these results are doubtful; see the notes after them."], "phases": {"polar orthorhombic (Pca2₁)": {"mean_static_permittivity": {"r²SCAN+rVV10": 28.0, "r²SCAN": 29.2, "PBEsol": 29.3, "LDA": 27.3}, "static_permittivity_normal_to_the_film": {"r²SCAN+rVV10": 26.7, "r²SCAN": 27.9, "PBEsol": 27.7, "LDA": 26.1}, "static_permittivity_11_22_33": {"r²SCAN+rVV10": [21.9, 29.1, 32.9], "r²SCAN": [22.2, 30.7, 34.8], "PBEsol": [23.4, 31.3, 33.3], "LDA": [22.1, 28.7, 31.0]}, "mean_optical_permittivity": {"r²SCAN+rVV10": 4.99, "r²SCAN": 4.96, "PBEsol": 5.45, "LDA": 5.43}, "e33_C_per_m2": {"r²SCAN+rVV10": -1.41, "r²SCAN": -1.42, "PBEsol": -1.35, "LDA": -1.4}, "e31_C_per_m2": {"r²SCAN+rVV10": -2.29, "r²SCAN": -2.83, "PBEsol": -2.19, "LDA": -1.47}, "e32_C_per_m2": {"r²SCAN+rVV10": -1.98, "r²SCAN": -2.11, "PBEsol": -1.85, "LDA": -1.67}, "e15_C_per_m2": {"r²SCAN+rVV10": -0.29, "r²SCAN": -0.37, "PBEsol": -0.31, "LDA": -0.17}, "e24_C_per_m2": {"r²SCAN+rVV10": 0.7, "r²SCAN": 0.69, "PBEsol": 0.73, "LDA": 0.77}, "d33f_pm_per_V": {"r²SCAN+rVV10": 0.28, "r²SCAN": 0.27, "PBEsol": 0.19, "LDA": 0.87}, "C11_C22_C33_GPa": {"r²SCAN+rVV10": [286, 359, 364], "r²SCAN": [252, 353, 361], "PBEsol": [279, 345, 350], "LDA": [326, 368, 367]}, "C23_C13_C12_GPa": {"r²SCAN+rVV10": [115, 81, 104], "r²SCAN": [111, 68, 88], "PBEsol": [113, 83, 104], "LDA": [123, 103, 128]}, "C44_C55_C66_GPa": {"r²SCAN+rVV10": [75, 55, 93], "r²SCAN": [73, 45, 87], "PBEsol": [70, 53, 89], "LDA": [75, 62, 99]}, "gap_eV": {"r²SCAN+rVV10": 3.9, "r²SCAN": 3.95, "PBEsol": 3.45, "LDA": 3.45, "HSE06": 5.0}, "lattice_constants_A": {"r²SCAN+rVV10": [5.322, 5.11, 5.123], "r²SCAN": [5.339, 5.121, 5.136], "PBEsol": [5.309, 5.1, 5.111], "LDA": [5.261, 5.064, 5.072]}, "what_explains_them_in_r²SCAN+rVV10": {"angles_deg": [91.6, 91.4, 91.3], "volume_per_cation_site_A3": 34.8, "density_g_per_cm3": 5.927, "by_element": {"In": {"coordination": 5.9, "bond_A": 2.185, "bader_charge_e": 1.99, "mean_born_charge_e": 3.63, "shift_against_O_pm_per_MV_per_cm": 1.27, "shift_against_O_pm_per_percent_of_strain": -1.43}, "Zr": {"coordination": 6.5, "bond_A": 2.151, "bader_charge_e": 2.69, "mean_born_charge_e": 5.34, "shift_against_O_pm_per_MV_per_cm": 1.2, "shift_against_O_pm_per_percent_of_strain": -1.05}, "O": {"coordination": 3.3, "bond_A": 2.153, "bader_charge_e": -1.34, "mean_born_charge_e": -2.66}}, "mean_stress_in_the_plane_GPa": 5.8, "anions'_mean_polar_shift_A": 0.243, "vacancies'_and_guest_anions'_sites": [{"what": "anion vacancy", "bonded_sites": ["In", "Zr", "Zr"], "nearest_dopant_A": 2.2}], "effective_polar_frequency_per_cm": 277, "ions'_part_of_the_permittivity_33": {"linear": 27.9, "between fields of ±1 MV/cm": 28.1}, "with_the_ions_clamped": {"e33_C_per_m2": 0.58, "C33_GPa": 407}, "ions'_part_of_e33_C_per_m2": {"linear": -2.0, "between strains of ±0.5%": -2.0}}}, "tetragonal (P4₂/nmc)": {"orientation": "It has its fourfold axis at about 55° to the film's normal.", "mean_static_permittivity": {"r²SCAN+rVV10": 35.6, "r²SCAN": 35.2, "PBEsol": 36.6, "LDA": 35.4}, "static_permittivity_normal_to_the_film": {"r²SCAN+rVV10": 27.2, "r²SCAN": 27.3, "PBEsol": 28.3, "LDA": 27.6}, "static_permittivity's_principal_values": {"r²SCAN+rVV10": [19.5, 33.0, 54.5], "r²SCAN": [19.5, 32.6, 53.6], "PBEsol": [20.8, 33.9, 55.0], "LDA": [20.6, 33.7, 51.8]}, "mean_optical_permittivity": {"r²SCAN+rVV10": 4.98, "r²SCAN": 4.95, "PBEsol": 5.44, "LDA": 5.44}, "gap_eV": {"r²SCAN+rVV10": 4.0, "r²SCAN": 4.02, "PBEsol": 3.5, "LDA": 3.53, "HSE06": 5.09}, "lattice_constants_A": {"r²SCAN+rVV10": [5.246, 5.123, 5.122], "r²SCAN": [5.265, 5.132, 5.136], "PBEsol": [5.228, 5.112, 5.113], "LDA": [5.177, 5.078, 5.075]}, "share_of_Hf_and_Zr_with_eight_bonds_of_those_that_vacancies_allow": {"r²SCAN+rVV10": 0.53, "r²SCAN": 0.53, "PBEsol": 0.53, "LDA": 0.53}, "what_explains_them_in_r²SCAN+rVV10": {"angles_deg": [91.4, 92.3, 92.0], "volume_per_cation_site_A3": 34.36, "density_g_per_cm3": 6.002, "by_element": {"In": {"coordination": 5.7, "bond_A": 2.176, "bader_charge_e": 1.99, "mean_born_charge_e": 3.55, "shift_against_O_pm_per_MV_per_cm": 1.04}, "Zr": {"coordination": 6.5, "bond_A": 2.148, "bader_charge_e": 2.69, "mean_born_charge_e": 5.35, "shift_against_O_pm_per_MV_per_cm": 1.64}, "O": {"coordination": 3.3, "bond_A": 2.15, "bader_charge_e": -1.34, "mean_born_charge_e": -2.66}}, "mean_stress_in_the_plane_GPa": 2.6, "anions'_mean_tetragonal_shift_along_a_b_c_A": [0.29, 0.01, 0.01], "vacancies'_and_guest_anions'_sites": [{"what": "anion vacancy", "bonded_sites": ["In", "Zr", "Zr", "Zr"], "nearest_dopant_A": 2.1}], "effective_polar_frequency_per_cm": 240, "ions'_part_of_the_permittivity_33": {"linear": 38.0, "between fields of ±1 MV/cm": 38.2}}}, "monoclinic (P2₁/c)": {"orientation": "It has its long axis (when stress-free) at about 55° to the film's normal, its twofold axis at about 55° to the film's normal and the normal within its obtuse angle.", "mean_static_permittivity": {"r²SCAN+rVV10": 20.8, "r²SCAN": 21.2, "PBEsol": 21.7, "LDA": 20.5}, "static_permittivity_normal_to_the_film": {"r²SCAN+rVV10": 21.4, "r²SCAN": 21.7, "PBEsol": 22.2, "LDA": 20.9}, "static_permittivity's_principal_values": {"r²SCAN+rVV10": [18.1, 21.7, 22.8], "r²SCAN": [18.0, 22.3, 23.4], "PBEsol": [18.4, 22.9, 23.9], "LDA": [17.8, 21.3, 22.4]}, "mean_optical_permittivity": {"r²SCAN+rVV10": 4.98, "r²SCAN": 4.94, "PBEsol": 5.42, "LDA": 5.41}, "gap_eV": {"r²SCAN+rVV10": 3.69, "r²SCAN": 3.79, "PBEsol": 3.26, "LDA": 3.21, "HSE06": 4.8}, "lattice_constants_A": {"r²SCAN+rVV10": [5.146, 5.337, 4.985], "r²SCAN": [5.167, 5.347, 4.997], "PBEsol": [5.136, 5.331, 4.97], "LDA": [5.087, 5.296, 4.933]}, "what_explains_them_in_r²SCAN+rVV10": {"angles_deg": [90.5, 95.2, 90.7], "volume_per_cation_site_A3": 34.08, "density_g_per_cm3": 6.051, "by_element": {"In": {"coordination": 6.0, "bond_A": 2.172, "bader_charge_e": 1.99, "mean_born_charge_e": 3.57, "shift_against_O_pm_per_MV_per_cm": 0.56}, "Zr": {"coordination": 6.6, "bond_A": 2.138, "bader_charge_e": 2.68, "mean_born_charge_e": 5.29, "shift_against_O_pm_per_MV_per_cm": 0.62}, "O": {"coordination": 3.4, "bond_A": 2.136, "bader_charge_e": -1.34, "mean_born_charge_e": -2.63}}, "mean_stress_in_the_plane_GPa": -2.0, "vacancies'_and_guest_anions'_sites": [{"what": "anion vacancy", "bonded_sites": ["In", "Zr", "Zr"], "nearest_dopant_A": 2.1}], "effective_polar_frequency_per_cm": 337, "ions'_part_of_the_permittivity_33": {"linear": 16.9, "between fields of ±1 MV/cm": 17.0}}}}, "changes": {"from": "ZrO2 with In on 6.25% of the cation sites and compensating vacancies on 1.56% of the O sites, as a (111) film at 0% biaxial strain", "the polar phase's static permittivity normal to the film": {"r²SCAN+rVV10": 2.3, "r²SCAN": 2.7, "PBEsol": 2.0, "LDA": 2.0, "methods_agree_on_the_sign": "yes"}, "the polar phase's e33, in C/m²": {"r²SCAN+rVV10": 0.0, "r²SCAN": -0.15, "PBEsol": -0.01, "LDA": 0.13, "methods_agree_on_the_sign": "no"}, "the polar phase's d33 with its plane clamped, in pm/V": {"r²SCAN+rVV10": 2.28, "r²SCAN": 2.49, "PBEsol": 2.11, "LDA": 2.4, "methods_agree_on_the_sign": "yes"}, "the tetragonal phase's static permittivity normal to the film, with its fourfold axis at about 55° to the film's normal": {"r²SCAN+rVV10": -20.1, "r²SCAN": -28.2, "PBEsol": -22.6, "LDA": -11.6, "methods_agree_on_the_sign": "yes"}}, "r²SCAN+rVV10_structure_of_the_polar_phase": {"cell_A": [[10.642, -0.123, -0.158], [-0.107, 10.218, -0.158], [-0.107, -0.123, 10.245]], "fractional_positions": {"In": "0.9891 0.9845 0.0143; 0.7681 0.5013 0.7434", "Zr": "0.9850 0.9901 0.5036; 0.0150 0.7598 0.7498; 0.0160 0.7579 0.2484; 0.9834 0.4903 0.9994; 0.9861 0.4962 0.4921; 0.0224 0.2770 0.7366; 0.0107 0.2544 0.2468; 0.7492 0.9872 0.7453; 0.7642 0.9941 0.2507; 0.7345 0.7566 0.9988; 0.7343 0.7557 0.4963; 0.7658 0.4942 0.2499; 0.7377 0.2588 0.0029; 0.7386 0.2603 0.5051; 0.4847 0.9910 0.0018; 0.4824 0.9904 0.5004; 0.5112 0.7528 0.7476; 0.5136 0.7553 0.2463; 0.4857 0.4859 0.0034; 0.4854 0.4892 0.5017; 0.5152 0.2582 0.7505; 0.5154 0.2571 0.2509; 0.2639 0.9936 0.7552; 0.2664 0.9936 0.2517; 0.2369 0.7561 0.0015; 0.2353 0.7584 0.5029; 0.2692 0.4961 0.7534; 0.2652 0.4931 0.2505; 0.2323 0.2558 0.0011; 0.2373 0.2552 0.4976", "O": "0.8611 0.8866 0.8742; 0.8831 0.8596 0.6266; 0.8598 0.8633 0.3777; 0.8828 0.8509 0.1297; 0.9330 0.5998 0.8296; 0.8207 0.5965 0.5575; 0.9341 0.5941 0.3190; 0.8164 0.5906 0.0689; 0.8770 0.3370 0.8720; 0.8919 0.3678 0.6170; 0.8595 0.3589 0.3714; 0.8866 0.3639 0.1253; 0.8349 0.1074 0.6069; 0.9303 0.0967 0.3359; 0.8219 0.1017 0.0859; 0.6051 0.8925 0.8721; 0.6313 0.8902 0.6200; 0.6087 0.8918 0.3726; 0.6368 0.8930 0.1215; 0.6825 0.6693 0.8190; 0.5692 0.6565 0.5726; 0.6820 0.6593 0.3178; 0.5708 0.6568 0.0716; 0.6106 0.3852 0.8815; 0.6363 0.3893 0.6271; 0.6131 0.3910 0.3786; 0.6354 0.3917 0.1285; 0.6855 0.1507 0.8328; 0.5779 0.1507 0.5826; 0.6811 0.1542 0.3337; 0.5714 0.1555 0.0807; 0.3597 0.8589 0.8751; 0.3842 0.8614 0.6263; 0.3595 0.8591 0.3750; 0.3891 0.8605 0.1253; 0.4348 0.5916 0.8292; 0.3212 0.5962 0.5782; 0.4338 0.5933 0.3260; 0.3210 0.5937 0.0770; 0.3605 0.3568 0.8748; 0.3884 0.3587 0.6259; 0.3611 0.3601 0.3748; 0.3863 0.3568 0.1264; 0.4273 0.0980 0.8298; 0.3206 0.0959 0.5781; 0.4312 0.0972 0.3307; 0.3177 0.0931 0.0750; 0.1133 0.8916 0.8778; 0.1347 0.8956 0.6269; 0.1112 0.8919 0.3788; 0.1424 0.8846 0.1313; 0.1837 0.6602 0.8214; 0.0700 0.6602 0.5756; 0.1817 0.6545 0.3280; 0.0714 0.6548 0.0747; 0.1191 0.4013 0.8711; 0.1387 0.3950 0.6225; 0.1113 0.3898 0.3721; 0.1367 0.3918 0.1219; 0.1603 0.1524 0.8245; 0.0740 0.1597 0.5720; 0.1807 0.1557 0.3224; 0.0699 0.1605 0.0748"}}, "notes_on_the_results": {"doubts": ["In every method the tetragonal cell has distorted with the cell's own period, and only 53% of the Hf and Zr that could have eight bonds keep them. That can halve its permittivity."]}, "run_times": ["one phase's search with PET-MAD, and its r²SCAN+rVV10 relaxations in our DFT code, 6 runs (95 atoms): 459 to 1,641 s each on 8 vCPUs (AMD EPYC).", "one phase's r²SCAN+rVV10 relaxations in our DFT code as a clamped film, with starts and steps from PET-MAD, 3 runs (95 atoms): 141 to 464 s each on 8 vCPUs (AMD EPYC).", "r²SCAN+rVV10 relaxations and responses to fields and strains, for 3 phases, in our DFT code (95 atoms): 178 s on one H100.", "the phases relaxed again in r²SCAN, in our DFT code, with steps from PET-MAD (95 atoms): 210 s on 8 vCPUs (AMD EPYC).", "r²SCAN relaxations and responses to fields and strains, for 3 phases, in our DFT code (95 atoms): 106 s on one H100.", "the phases relaxed again in PBEsol, in our DFT code, with steps from PET-MAD (95 atoms): 118 s on 8 vCPUs (AMD EPYC).", "PBEsol relaxations and responses to fields and strains, for 3 phases, in our DFT code (95 atoms): 82 s on one H100.", "the phases relaxed again in LDA, in our DFT code, with steps from PET-MAD (95 atoms): 177 s on 8 vCPUs (AMD EPYC).", "LDA relaxations and responses to fields and strains, for 3 phases, in our DFT code (95 atoms): 70 s on one H100.", "HSE06 single points in our DFT code, with a search for lower electronic states (95 atoms): 26 s on one H100."]}